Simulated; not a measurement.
{"material": "Pt(111) on Ni₂B(112) (CuAl₂ structure)", "family": "metal films on borides", "design": {"metal": "Pt(111)", "substrate": "Ni2B(112)"}, "interface": "Pt(111) on Ni₂B(112) (CuAl₂ structure)", "metal_structure": "fcc", "model": "A clean film on a clean face, at 0 K. It is strained to a common cell with at least six of its atoms to a layer, and never to a smaller one or a multiple of that, even where the two lattices match, so it usually meets the face at many different sites. The work of adhesion is the work to part them, or twice the metal's surface energy if that is less. The contact angle follows from it by the Young–Dupré equation.", "method": "r²SCAN+rVV10 with PAW at 450 eV, in the DFT code. The learned potential PET-MAD searched for the face's reconstruction and the film's placing, and DFT relaxed the lowest that it found, with the ceramic's lower half held and the film's outer layers rigid. There is no dipole correction. The metal's surface energy is for the film's own strain, by r²SCAN+rVV10, with its own PAW datasets and a smooth cutoff centred on 570 eV. The crystal was strained in the plane as the film is, and its planes' spacing was relaxed. A slab of eight such planes, with one cell in the plane and so no room to reconstruct, was relaxed along its normal, and counted from that crystal. Left free, its planes had moved sideways by under 0.5 Å. With no strain that method gives 2.08 J/m², against 2.10 at 450 eV in the DFT code. Each material's crystal, the ceramic's surface energy and an insulator's band edges were calculated once beforehand, and aren't among this design's timed runs. The crystals and edges are from the DFT code, and a surface energy whose method isn't given above is from the DFT code.", "check_against_measurements": {"summary": "The work of adhesion was compared with published wetting, mostly read at second hand (Samsonov 1973, Passerone 2006 and 2007, and others). Nearly all is of liquid drops, whose works were divided by 0.78, the median ratio of the liquids' measured tensions to the calculated surface energies. On 18 pairs, changes were 1.21 J/m² off, against 1.36 for predicting none. All 18 were calculated to wet fully, though 13 were measured at over 90°, perhaps on oxidised faces. Each value is then twice the metal's surface energy, whatever the substrate. With one disputed pair, Cu on TiB₂, the method is no better than predicting no change. The height is unchecked. Those pairs are all on TiB₂, ZrB₂ and HfB₂, so the other borides are unchecked, as are films of Sb, Bi and compounds.", "properties": {"work of adhesion": {"bar": "missed, with an error in a change of 1.21 J/m² where at most 0.45 was allowed, and 55% of signs right where 80% were needed", "least_change_taken_as_resolved": "1.3 J/m²"}}}, "caution": "Some of these results are doubtful; see the notes after them.", "work_of_adhesion_J_per_m2": 3.7, "work_to_part_J_per_m2": 4.07, "work_to_part_before_sides_relax_J_per_m2": 4.77, "work_to_part_by_PET_MAD_J_per_m2": 3.21, "given_back_as_sides_relax_J_per_m2": {"film": 0.48, "ceramic": 0.22}, "contact_angle_degrees": 0, "metal_surface_energy_J_per_m2": 1.85, "ceramic_surface_energy_mean_of_both_faces_J_per_m2": 2.88, "first_layer_above_highest_ceramic_atom_angstrom": 1.75, "first_layer_to_nearest_ceramic_atom": {"Pt–Ni": {"least_angstrom": 2.41, "mean_angstrom": 2.5, "film_atoms": 9, "film_atoms_near_the_least": 9, "near_means_within_angstrom": 0.35}, "Pt–B": {"least_angstrom": 2.17, "mean_angstrom": 2.61, "film_atoms": 9, "film_atoms_near_the_least": 5, "near_means_within_angstrom": 0.35}}, "in_the_top_angstrom_of_a_cell_of_the_bare_face": "3 Ni and 2 B", "area_angstrom2": 56.5, "film_principal_strains": [-0.0243, -0.0354], "angle_as_laid_between_film_shortest_in_plane_bond_and_face_shortest_repeat_degrees": 0.0, "k_mesh": [4, 4, 1], "crystals": ["Ni₂B is indexed in I4/mcm, with a = 4.919 Å, c = 4.199 Å, as DFT relaxed it. It started from the Crystallography Open Database's entry 1511265, which PET-MAD relaxed first."], "structure_relaxed_by_PET_MAD": {"cell_angstrom": [[-6.957, 4.063, 0.0], [-6.957, -4.063, 0.0], [0.0, 0.0, 28.027]], "elements": ["Ni", "Ni", "Ni", "Ni", "B", "B", "Ni", "Ni", "B", "B", "Ni", "Ni", "Ni", "Ni", "Ni", "Ni", "Ni", "Ni", "B", "B", "B", "B", "Ni", "Ni", "Ni", "Ni", "Ni", "Ni", "Ni", "Ni", "B", "B", "B", "B", "Ni", "Ni", "Ni", "Ni", "Ni", "Ni", "Ni", "Ni", "B", "B", "B", "B", "Ni", "Ni", "Ni", "Ni", "Ni", "Ni", "B", "B", "Ni", "Ni", "B", "B", "Ni", "Ni", "Pt", "Pt", "Pt", "Pt", "Pt", "Pt", "Pt", "Pt", "Pt", "Pt", "Pt", "Pt", "Pt", "Pt", "Pt", "Pt", "Pt", "Pt", "Pt", "Pt", "Pt", "Pt", "Pt", "Pt", "Pt", "Pt", "Pt", "Pt", "Pt", "Pt", "Pt", "Pt", "Pt", "Pt", "Pt", "Pt"], "positions_angstrom": [[-1.74, 0.686, 5.5], [-8.696, 0.686, 5.5], [-10.957, -0.437, 6.013], [-4.0, -0.437, 6.013], [-3.392, 1.641, 6.047], [-10.349, 1.641, 6.047], [-6.436, 3.626, 6.013], [-6.436, -0.437, 6.013], [-7.044, -2.422, 6.047], [-7.044, 1.641, 6.047], [-8.696, -1.335, 6.594], [-8.696, 2.728, 6.594], [-5.218, 1.639, 6.922], [-5.218, -2.424, 6.922], [-7.523, -3.39, 7.808], [-7.523, 0.673, 7.808], [-2.913, 0.673, 7.808], [-9.87, 0.673, 7.808], [-6.936, -1.365, 7.744], [-6.936, 2.698, 7.744], [-10.457, -1.364, 7.745], [-3.5, -1.364, 7.745], [-12.174, -0.339, 8.351], [-5.218, -0.339, 8.351], [-8.696, -1.292, 8.962], [-8.696, 2.77, 8.962], [-4.044, 1.766, 9.569], [-4.044, -2.297, 9.569], [-6.39, 1.766, 9.569], [-6.39, -2.297, 9.569], [-10.435, -0.265, 9.569], [-3.478, -0.265, 9.569], [-6.956, -0.265, 9.569], [-6.956, 3.798, 9.569], [-1.728, 0.761, 10.173], [-8.705, 0.76, 10.165], [-12.175, -0.142, 10.79], [-5.216, -0.231, 10.765], [-7.535, -1.202, 11.355], [-7.467, 2.876, 11.391], [-9.927, -1.187, 11.395], [-2.903, -1.2, 11.357], [-6.938, -3.198, 11.441], [-6.926, 0.82, 11.383], [-3.513, 0.82, 11.391], [-10.461, 0.865, 11.437], [-5.214, 1.854, 11.996], [-5.22, -2.162, 12.162], [-1.779, 0.874, 12.529], [-8.667, 0.872, 12.513], [-10.951, 0.027, 13.265], [-4.045, -0.151, 13.18], [-3.489, 1.914, 13.263], [-10.348, 1.955, 13.224], [-13.405, 0.028, 13.26], [-6.395, -0.139, 13.17], [-7.045, -2.102, 13.23], [-6.954, 1.903, 13.249], [-8.764, -1.117, 13.595], [-8.62, 2.931, 13.592], [-14.459, -0.516, 15.682], [-12.188, 0.794, 15.447], [-16.936, -1.866, 15.464], [-12.192, -1.913, 14.556], [-9.932, -0.532, 15.678], [-14.584, -3.186, 15.21], [-16.762, 0.879, 15.206], [-14.404, 2.182, 15.483], [-19.154, -0.423, 15.519], [-16.019, -0.473, 17.892], [-13.671, 0.885, 17.906], [-18.319, -1.823, 17.87], [-13.655, -1.856, 17.862], [-11.378, -0.489, 17.921], [-15.983, -3.167, 17.865], [-18.306, 0.904, 17.783], [-15.995, 2.221, 17.885], [-20.636, -0.449, 17.858], [-17.516, -0.45, 20.26], [-15.197, 0.904, 20.26], [-12.878, 2.258, 20.26], [-15.197, -1.805, 20.26], [-12.878, -0.45, 20.26], [-10.56, 0.904, 20.26], [-12.878, -3.159, 20.26], [-10.56, -1.805, 20.26], [-8.241, -0.45, 20.26], [-14.424, -0.45, 22.527], [-12.106, 0.904, 22.527], [-16.743, -1.805, 22.527], [-12.106, -1.805, 22.527], [-9.787, -0.45, 22.527], [-14.424, -3.159, 22.527], [-16.743, 0.904, 22.527], [-14.424, 2.258, 22.527], [-19.062, -0.45, 22.527]]}, "structure_relaxed_by_DFT": {"cell_angstrom": [[-6.957, 4.063, 0.0], [-6.957, -4.063, 0.0], [0.0, 0.0, 28.027]], "elements": ["Ni", "Ni", "Ni", "Ni", "B", "B", "Ni", "Ni", "B", "B", "Ni", "Ni", "Ni", "Ni", "Ni", "Ni", "Ni", "Ni", "B", "B", "B", "B", "Ni", "Ni", "Ni", "Ni", "Ni", "Ni", "Ni", "Ni", "B", "B", "B", "B", "Ni", "Ni", "Ni", "Ni", "Ni", "Ni", "Ni", "Ni", "B", "B", "B", "B", "Ni", "Ni", "Ni", "Ni", "Ni", "Ni", "B", "B", "Ni", "Ni", "B", "B", "Ni", "Ni", "Pt", "Pt", "Pt", "Pt", "Pt", "Pt", "Pt", "Pt", "Pt", "Pt", "Pt", "Pt", "Pt", "Pt", "Pt", "Pt", "Pt", "Pt", "Pt", "Pt", "Pt", "Pt", "Pt", "Pt", "Pt", "Pt", "Pt", "Pt", "Pt", "Pt", "Pt", "Pt", "Pt", "Pt", "Pt", "Pt"], "positions_angstrom": [[-1.74, 0.686, 5.5], [-8.696, 0.686, 5.5], [-10.957, -0.437, 6.013], [-4.0, -0.437, 6.013], [-3.392, 1.641, 6.047], [-10.349, 1.641, 6.047], [-6.436, 3.626, 6.013], [-6.436, -0.437, 6.013], [-7.044, -2.422, 6.047], [-7.044, 1.641, 6.047], [-8.696, -1.335, 6.594], [-8.696, 2.728, 6.594], [-5.218, 1.639, 6.922], [-5.218, -2.424, 6.922], [-7.523, -3.39, 7.808], [-7.523, 0.673, 7.808], [-2.913, 0.673, 7.808], [-9.87, 0.673, 7.808], [-6.936, -1.365, 7.744], [-6.936, 2.698, 7.744], [-10.457, -1.364, 7.745], [-3.5, -1.364, 7.745], [-12.174, -0.339, 8.351], [-5.218, -0.339, 8.351], [-8.696, -1.292, 8.962], [-8.696, 2.77, 8.962], [-4.044, 1.766, 9.569], [-4.044, -2.297, 9.569], [-6.39, 1.766, 9.569], [-6.39, -2.297, 9.569], [-10.435, -0.265, 9.569], [-3.478, -0.265, 9.569], [-6.956, -0.265, 9.569], [-6.956, 3.798, 9.569], [-1.733, 0.763, 10.166], [-8.703, 0.763, 10.162], [-12.174, -0.154, 10.779], [-5.217, -0.249, 10.751], [-7.537, -1.212, 11.341], [-7.476, 2.87, 11.364], [-9.916, -1.194, 11.368], [-2.897, -1.212, 11.342], [-6.943, -3.21, 11.4], [-6.932, 0.808, 11.359], [-3.502, 0.804, 11.362], [-10.451, 0.852, 11.402], [-5.213, 1.835, 11.947], [-5.219, -2.167, 12.135], [-1.768, 0.862, 12.508], [-8.671, 0.861, 12.499], [-10.95, 0.009, 13.219], [-4.041, -0.167, 13.155], [-3.494, 1.896, 13.203], [-10.354, 1.94, 13.2], [-13.399, 0.012, 13.215], [-6.395, -0.156, 13.148], [-7.034, -2.118, 13.208], [-6.94, 1.893, 13.186], [-8.778, -1.137, 13.535], [-8.602, 2.914, 13.538], [-14.457, -0.53, 15.598], [-12.172, 0.731, 15.408], [-16.949, -1.88, 15.361], [-12.184, -1.923, 14.492], [-9.9, -0.553, 15.593], [-14.573, -3.188, 15.144], [-16.746, 0.875, 15.139], [-14.362, 2.166, 15.366], [-19.141, -0.424, 15.454], [-16.022, -0.478, 17.766], [-13.672, 0.877, 17.799], [-18.325, -1.834, 17.765], [-13.653, -1.874, 17.747], [-11.381, -0.5, 17.802], [-15.985, -3.173, 17.75], [-18.304, 0.894, 17.674], [-15.989, 2.204, 17.763], [-20.646, -0.463, 17.735], [-17.525, -0.456, 20.111], [-15.206, 0.898, 20.111], [-12.887, 2.253, 20.111], [-15.206, -1.81, 20.111], [-12.887, -0.456, 20.111], [-10.568, 0.898, 20.111], [-12.887, -3.165, 20.111], [-10.568, -1.81, 20.111], [-8.249, -0.456, 20.111], [-14.433, -0.456, 22.377], [-12.114, 0.898, 22.377], [-16.752, -1.81, 22.377], [-12.114, -1.81, 22.377], [-9.795, -0.456, 22.377], [-14.433, -3.164, 22.377], [-16.752, 0.898, 22.377], [-14.433, 2.253, 22.377], [-19.071, -0.456, 22.377]]}, "work_of_adhesion_is_capped": "The calculated work to part is larger than the metal's own work of cohesion, so the work of adhesion is the latter. The work to part is the interface's, and a margin of under about 0.1 J/m² doesn't settle which would break first.", "notes_on_the_results": {"warnings": ["To fit the cell, the film's area is reduced by over 5%. The metal's surface energy is that strained film's. The comparison with measurements used unstrained ones, so it doesn't test this one.", "The work to part, the contact angle and any cap on the work of adhesion are the strained film's too. A thick film or a drop would shed the strain, and its values would need a less strained cell."]}, "run_times": ["search of a film's placings with PET-MAD (96 atoms): 67 s on 16 vCPUs (AMD EPYC).", "r²SCAN+rVV10 relaxation of a slab, 5 runs (36 to 96 atoms): 63 to 482 s each on 16 vCPUs (Intel Xeon).", "r²SCAN+rVV10 relaxation of a metal's crystal and slab, 4 runs (8 atoms): 28 to 188 s each on 16 vCPUs (AMD EPYC, Intel Xeon)."]}